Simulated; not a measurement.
{"formula": "SnGeS2", "space_group": "Pmn2_1", "property": "infrared spectrum", "method": {"name": "r²SCAN+rVV10, from the harmonic vibrations at Γ and the Born charges, with the response to a field in r²SCAN", "program": "dft", "known_error": "In our tests of r²SCAN on 200 measured infrared and Raman lines of 41 crystals, half of the frequencies were within 1.6% and nine in ten within 7%, soft ones worst, but no intensity was compared with a measurement."}, "notes": ["By symmetry, the optical modes are 4A2, seen in Raman spectra alone; and 7A1 + 3B1 + 7B2, seen in both Raman and infrared spectra.", "Only a few kinds of bond are examined in naming a mode's motion, so it may also stretch others.", "The lines are at their harmonic, transverse frequencies. Stability away from Γ wasn't calculated. Intensities are areas, averaged over directions and for a mole of the formula as it's written. A relative one has the largest as 100, and is null where symmetry forbids the line. Brackets give the direction of the field that is absorbed. Only the main shares of the kinetic energy are given.", "The values leave out spin–orbit coupling."], "caution": "Some of these results are doubtful; see the notes after them.", "values": {"infrared_active_lines": 17, "strongest_line_cm-1": 188, "its_intensity_km_per_mol": 898, "total_intensity_km_per_mol": 2619, "highest_polar_longitudinal_frequency_cm-1": 331, "lines": [{"frequency_cm-1": 47, "symmetry": "A1 (∥ c)", "relative_intensity": 0, "raman_active": true, "kinetic_energy": "Ge 43%, Sn 36%, S 21%"}, {"frequency_cm-1": 52, "symmetry": "B1 (∥ a)", "relative_intensity": 0, "raman_active": true, "kinetic_energy": "Ge 44%, Sn 35%, S 22%"}, {"frequency_cm-1": 62, "symmetry": "B2 (∥ b)", "relative_intensity": 0, "raman_active": true, "kinetic_energy": "Ge 44%, Sn 33%, S 23%"}, {"frequency_cm-1": 66, "symmetry": "A2", "relative_intensity": null, "raman_active": true, "kinetic_energy": "Sn 91%"}, {"frequency_cm-1": 82, "symmetry": "B2 (∥ b)", "relative_intensity": 0, "raman_active": true, "kinetic_energy": "Sn 85%"}, {"frequency_cm-1": 90, "symmetry": "A2", "relative_intensity": null, "raman_active": true, "kinetic_energy": "Ge 92%"}, {"frequency_cm-1": 94, "symmetry": "A1 (∥ c)", "relative_intensity": 3, "raman_active": true, "kinetic_energy": "Sn 84%, S 15%"}, {"frequency_cm-1": 118, "symmetry": "A1 (∥ c)", "relative_intensity": 4, "raman_active": true, "kinetic_energy": "Ge 75%, S 24%"}, {"frequency_cm-1": 125, "symmetry": "B2 (∥ b)", "relative_intensity": 2, "raman_active": true, "kinetic_energy": "Ge 76%, S 20%"}, {"frequency_cm-1": 188, "symmetry": "B1 (∥ a)", "relative_intensity": 100, "raman_active": true, "kinetic_energy": "S 76%"}, {"frequency_cm-1": 200, "symmetry": "B1 (∥ a)", "relative_intensity": 8, "raman_active": true, "kinetic_energy": "S 77%, Ge 19%", "motion": "stretches Ge–S"}, {"frequency_cm-1": 206, "symmetry": "A1 (∥ c)", "relative_intensity": 17, "raman_active": true, "kinetic_energy": "S 74%, Sn 25%"}, {"frequency_cm-1": 212, "symmetry": "B2 (∥ b)", "relative_intensity": 82, "raman_active": true, "kinetic_energy": "S 77%, Sn 16%"}, {"frequency_cm-1": 218, "symmetry": "A2", "relative_intensity": null, "raman_active": true, "kinetic_energy": "S 92%", "motion": "stretches Ge–S"}, {"frequency_cm-1": 228, "symmetry": "A2", "relative_intensity": null, "raman_active": true, "kinetic_energy": "S 94%"}, {"frequency_cm-1": 230, "symmetry": "A1 (∥ c)", "relative_intensity": 8, "raman_active": true, "kinetic_energy": "S 72%, Ge 27%", "motion": "stretches Ge–S"}, {"frequency_cm-1": 234, "symmetry": "A1 (∥ c)", "relative_intensity": 30, "raman_active": true, "kinetic_energy": "S 88%"}, {"frequency_cm-1": 252, "symmetry": "B2 (∥ b)", "relative_intensity": 12, "raman_active": true, "kinetic_energy": "S 89%"}, {"frequency_cm-1": 271, "symmetry": "A1 (∥ c)", "relative_intensity": 18, "raman_active": true, "kinetic_energy": "S 81%, Ge 19%", "motion": "stretches Ge–S"}, {"frequency_cm-1": 271, "symmetry": "B2 (∥ b)", "relative_intensity": 0, "raman_active": true, "kinetic_energy": "S 80%, Ge 19%", "motion": "stretches Ge–S"}, {"frequency_cm-1": 319, "symmetry": "B2 (∥ b)", "relative_intensity": 7, "raman_active": true, "kinetic_energy": "S 76%, Ge 20%", "motion": "stretches Ge–S"}]}, "structure": {"cell": {"a": 3.787, "b": 10.806, "c": 4.441}, "sites": [["Sn", "2a", 0, 0.1382, 0], ["Ge", "2a", 0, 0.6217, 0.242], ["S", "2a", 0, 0.4054, 0.3924], ["S", "2a", 0, 0.8975, 0.8962]], "relaxed_in": "r²SCAN+rVV10", "starting_structure": "a calculated one from the Open Quantum Materials Database"}, "ground_state": {"method": "r²SCAN+rVV10", "program": "dft", "energy_above_hull_meV_per_atom": 24, "magnetic_order": "none"}, "notes_on_the_results": {"notes": ["The second strongest line, at 212 cm⁻¹, is 82% as strong as the strongest, so a small error could make them change places.", "The Born charges, as means over directions and each element's atoms, are 3.43 for Sn, 2.94 for Ge and −3.18 for S. A line's dipole needn't follow from the mean Born charges, since their principal values run from 1.99 to 3.44 for Ge and from −4.18 to −1.82 for S.", "The remaining notes are on the crystal's structure and ground state.", "At its size, the gap in r²SCAN+rVV10 is typically 20 to 40% too narrow, by our tests, and can be under half the real one."]}, "run_times": {"this_property": ["r²SCAN+rVV10 finite-difference Γ-point phonons with their ground state (8 atoms, 120 k-points): 1.7 min on 16 vCPUs (Intel Xeon).", "r²SCAN DFPT permittivity and Born charges with their ground state (8 atoms, 120 k-points, 576-point k-mesh for the density and further k-points of its own for the field's response): 74 s on 16 vCPUs (Intel Xeon).", "Together these used 47 vCPU-minutes."]}}